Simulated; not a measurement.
{"formula": "Sc5IrZn4", "space_group": "P4/mmm", "property": "orbital make-up of the electronic states", "method": {"name": "r²SCAN, with Löwdin's projections of the states", "program": "our DFT code", "known_error": "In our tests on 61 crystals, our DFT code and VASP agreed within 0.05 eV on a centre and 1 point on a share nine times in ten, but another choice of orbitals often changes a share by 10 to 60% of itself, and typically moves a centre by 0.1 eV, or by 0.3 for an early metal's d and 0.7 for a metal's p."}, "notes": ["Our DFT code projects the states on free atoms' orbitals, made orthogonal by Löwdin's method, and our own script averages over energy, so counts and shares are approximate.", "A shell's centre is the mean energy of the middle 80% of its filled states, over all its element's atoms, and its marks are the means around their 10% and 90% points. Its count includes its share of the bonds, so a formally empty shell has one too.", "In our tests against measurement (in arXiv:1505.05245 and arXiv:2007.11150), r²SCAN put the d states of Zn and Cd 1.6 to 3.2 eV too high.", "Energies are from the Fermi level, and states are counted down to −12 eV, or −17 for Sc 3d and Zn 3d. A shell may have gaps between its marks, so its centre is a mean and needn't be a level. Weight in a distant band can pull a mark far out, and the centre too.", "Densities of states are of both spins, and are converged to about 5%, except beside narrow peaks and in dips. Those at the Fermi level are averaged over about 0.1 eV, so beside a steep edge they take in its tail.", "The rest of the states lies in shells that aren't named, such as most elements' outer s, or in no orbital, as between the atoms. Most metals' empty p shells aren't projected on, so their neighbours' counts and shares take in part of that weight.", "The d shell of Sc is wide enough to take in part of the neighbours' states, so its weight in the filled states and at the Fermi level can be too high.", "These states are calculated without spin–orbit coupling, which would split Ir 5d."], "structure": {"cell": {"a": 3.292, "c": 16.649}, "sites": [["Sc", "1a", 0, 0, 0], ["Sc", "2g", 0, 0, 0.2028], ["Sc", "2g", 0, 0, 0.4061], ["Ir", "1d", 0.5, 0.5, 0.5], ["Zn", "2h", 0.5, 0.5, 0.1012], ["Zn", "2h", 0.5, 0.5, 0.303]], "relaxed_in": "r²SCAN", "starting_structure": "a calculated one from the Alexandria database"}, "values": {"filled_shells": {"Sc 3d": {"electrons_per_atom": 2.1, "centre_eV": -1.88, "lower_mark_eV": -4.8, "upper_mark_eV": -0.3}, "Ir 5d": {"electrons_per_atom": 8.2, "centre_eV": -3.15, "lower_mark_eV": -4.4, "upper_mark_eV": -1.9}, "Zn 3d": {"electrons_per_atom": 9.9, "centre_eV": -7.25, "lower_mark_eV": -7.4, "upper_mark_eV": -7.1}}, "states_at_the_fermi_level_per_eV_per_atom": 0.68, "mean_states_per_eV_per_atom_in_ranges_from_the_fermi_level": {"−1.5 to 0 eV": 0.61, "−0.3 to 0 eV": 0.6, "0 to 0.3 eV": 0.79, "0 to 1.5 eV": 0.77}, "shares_at_the_fermi_level_percent": {"Sc 3d": 68, "Ir 5d": 9, "Zn 3d": 1, "the rest": 21}, "states_at_the_fermi_level_per_eV_per_atom_of_its_element": {"Sc 3d": 0.93, "Ir 5d": 0.64, "Zn 3d": 0.019}}, "ground_state": {"method": "r²SCAN", "program": "our DFT code", "energy_above_hull_meV_per_atom": 19, "magnetic_order": "none"}, "notes_on_the_results": {"notes": ["Within 1.5 eV of the Fermi level the density of states, per eV and atom and averaged over about 0.1 eV, is highest (1.35) at the upper end of that range. Within 1.5 eV of the Fermi level it is lowest (0.43) at +0.85 eV."]}, "run_times": {"this_property": ["Our DFT code, r²SCAN single point with density of states (10 atoms, 363 k-points, 1,600-point k-mesh for the density of states): 16 s on 16 vCPUs (AMD EPYC)."]}}